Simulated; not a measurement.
{"formula": "BaCuSi", "space_group": "P4/nmm", "property": "one free layer's structure and bands, and the energy to peel it off the crystal", "method": {"name": "r²SCAN+rVV10", "program": "dft", "known_error": "In our tests its exfoliation energies lay within the wide scatter of measurements for three crystals and 35% under the one measurement for a fourth, and of gapless layers only graphene has been compared, whose work function it put 0.3 eV too low."}, "notes": ["The layer's values leave out spin–orbit coupling.", "The layer was relaxed with about 14 Å of vacuum between its images, keeping its symmetry, and wasn't tested for distortions or unstable vibrations. Its cell is converged to about 0.3% by its stress, with any steps made between relaxations in fixed cells.", "The space group and the ground state are the bulk crystal's, as are the sizes of the errors in the later notes, though their warnings about the method hold for the layer too."], "caution": "Some of these results are doubtful; see the notes after them.", "values": {"exfoliation_energy_meV_per_Å2": 32.4, "exfoliation_energy_meV_per_atom": 94, "layer_band_gap_eV": 0.0, "layer_states_at_fermi_level_per_eV_per_atom": 0.84, "layer_work_function_eV": 2.53, "layer_magnetic_order": "none", "layer_thickness_between_outermost_nuclei_Å": 5.29, "layer_strain_when_freed_percent": 0.2, "layer_spacing_in_the_crystal_Å": 9.62, "shortest_contact_between_layers_Å": 5.13}, "structure": {"free_layer": {"layer_group_in_its_standard_setting": "p4/nmm", "cell": {"a": 4.174, "b": 4.174, "gamma": 90.0}, "columns": ["element", "x", "y", "height_Å"], "atoms": [["Ba", 0.5, 0.5, -2.646], ["Ba", 0.0, 0.0, 2.646], ["Cu", 0.0, 0.5, 0.0], ["Cu", 0.5, 0.0, 0.0], ["Si", 0.0, 0.0, -1.161], ["Si", 0.5, 0.5, 1.161]], "relaxed_in": "r²SCAN+rVV10"}, "bulk_crystal": {"origin_choice": 2, "cell": {"a": 4.166, "c": 9.623}, "sites": [["Ba", "2c", 0.25, 0.25, 0.2816], ["Cu", "2a", 0.75, 0.25, 0], ["Si", "2c", 0.25, 0.25, 0.8808]], "relaxed_in": "r²SCAN+rVV10", "starting_structure": "a calculated one from the Alexandria database"}}, "ground_state": {"method": "r²SCAN+rVV10", "program": "dft", "energy_above_hull_meV_per_atom": 66, "magnetic_order": "none"}, "notes_on_the_results": {"notes": ["Those differ slightly, which adds to the error of any difference between the runs, and can by itself fail a check.", "The shortest contact between the crystal's layers is Ba–Ba, which may be partly a chemical bond, unlike those in the van der Waals crystals of our tests.", "The remaining notes are on the crystal's structure and ground state.", "Another structure of this formula, one from Alexandria in space group P2_13, lies 44 meV per atom below the crystal."]}, "run_times": {"this_property": ["r²SCAN+rVV10 single point (6 atoms, 1,183 k-points): 12 s on 4 vCPUs (AMD EPYC).", "r²SCAN+rVV10 single point (6 atoms, 1,183 k-points): 15 s on 16 vCPUs (Intel Xeon).", "r²SCAN+rVV10 single point, 4 runs (6 atoms, 169 k-points, cell with vacuum): from 33 s to 2.9 min (spin-polarised) on 4 vCPUs, summing to 5.0 min.", "r²SCAN+rVV10 relaxation in a fixed cell, 3 runs (6 atoms, 169 k-points, cell with vacuum): from 13 s (3 steps) to 17 s (4 steps) on 16 vCPUs (AMD EPYC), summing to 45 s.", "r²SCAN+rVV10 single point with band energies (6 atoms, 169 k-points, bands at 96 k-points, cell with vacuum): 6 s on 16 vCPUs (AMD EPYC).", "Together these used 38 vCPU-minutes."]}}